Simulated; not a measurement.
{"formula": "Tl3U2VS6", "space_group": "C2/m", "property": "refractive index and optical absorption", "method": {"name": "r²SCAN by independent particles, moved to HSE06's gap, without excitons, local fields, phonons or spin–orbit coupling", "program": "dft"}, "notes": ["Optical spectrum by independent particles, in the DFT code with r²SCAN, without excitons, local fields, phonons or spin–orbit coupling. Every transition is moved up by 0.32 eV, which makes the least direct gap 0.47 eV, as in HSE06. That is also its band gap.", "HSE06 can open a false gap in a magnetic chalcogenide, pnictide or intermetallic compound of V, Cr, Fe, Co or Ni that is really a metal, or make a real gap far too wide: in one of our tests three times the measured one.", "Coordinates of k are in the reciprocal axes of the conventional cell.", "The remaining notes are on the crystal's structure and ground state.", "A partly filled 5f shell has several states in r²SCAN, and a calculation can end in one that is up to 0.1 eV per atom above the lowest, with another gap and another ranking of the magnetic orders.", "The ground state's moments on uranium are the spins alone, without the orbital moments that spin–orbit coupling brings. The real moments on uranium, and their order, may be quite different, or they may vanish.", "r²SCAN puts the filled 5f levels of uranium too high and the empty ones too low, so the real gap may be much wider than r²SCAN's.", "The ground state's two gaps alone don't show whether spin–orbit coupling has inverted the bands.", "r²SCAN can choose the wrong magnetic order, or give one to a crystal that really has none."], "caution": "Some of these results are doubtful; see the notes after them.", "structure": {"cell": {"a": 6.925, "b": 11.734, "c": 7.861, "beta": 106.83}, "sites": [["Tl", "2a", 0, 0, 0], ["Tl", "4g", 0, 0.3315, 0], ["U", "4h", 0, 0.1676, 0.5], ["V", "2d", 0, 0.5, 0.5], ["S", "4i", 0.2461, 0, 0.6958], ["S", "8j", 0.221, 0.3419, 0.6934]], "relaxed_in": "r²SCAN", "starting_structure": "a calculated one from the Alexandria database"}, "values": {"refractive_index_at_589_nm": null, "onset_of_direct_absorption_at_1_per_μm_eV": null}, "ground_state": {"method": "r²SCAN", "program": "dft", "energy_above_hull_meV_per_atom": 45, "magnetic_order": "ferromagnetic", "kind_of_order_is_decided_in_this_method": false}, "notes_on_the_results": {"notes": ["The unshifted direct gap is under 0.15 eV. The dipoles grow as one over that gap, and a shift doesn't shrink them, so the absorption near the edge can be far too high. So none of the figures in these notes is given as a value.", "The transition across r²SCAN's least direct gap, at the zone-boundary point k = (0, 1, 0), is weak: its Kane energy 2|p|²/m is 0.02 eV, as a mean over polarisations. No transition at that point up to 3.0 eV higher has a mean Kane energy of 1 eV.", "Averaged over polarisations, absorption reaches 1 per μm (10⁴ cm⁻¹) at 0.54 eV, which is 0.07 eV above the band gap of 0.47 eV, and 10 per μm at 1.03 eV. At 589 nm (2.10 eV) it is 10 per μm.", "Some polarisation reaches 1 per μm at 0.53 eV, and at 0.96 eV all of them do, a spread of 0.43 eV. The first polarisation lies along b and the last perpendicular to the ab plane, 90° apart.", "Up to 7 eV, the mean ε₂, smoothed by 0.1 eV, has peaks of 5.6 at 1.1 eV and 13 at 4.5 eV.", "With the ions held, the mean permittivity is 11.36 in the static limit, for a long-wave index of 3.37 and a birefringence of 0.985. At 589 nm the mean refractive index is 2.59 (2.30 along b, 2.64 at 41° from a and 2.80 at 24° from c), with a birefringence of 0.499. That photon's energy lies above the direct gap, so the index there is the real part of a complex one, and can change fast with the wavelength. The mean index rises by 0.2342 from 656 to 486 nm, for an Abbe number of 6.8, which doesn't count, since the crystal absorbs at or near those wavelengths.", "Sunlight (AM1.5G) offers 66.8 mA/cm² above the band gap of 0.47 eV, of which a film 500 nm thick on a mirror, with no reflection at its front, absorbs 65.5. With only the radiative loss of a perfect absorber with that gap, the film's efficiency would be 13.2%.", "The shift exceeds the gap that it corrects, so the strength of the absorption near the edge is uncertain. In a magnet one shift for all transitions is crude, and those within an ion's own shell, which colour many such crystals, are missing. With Tl and uranium, spin–orbit coupling could lower the edge by anything from almost nothing to about 1.2 eV, and no value from this spectrum is corrected for that. If p, d or f levels of Tl and uranium form a band edge, spin–orbit coupling mixes them, which can brighten a weak or forbidden transition, though not one that parity forbids, and can shrink the spread between polarisations. r²SCAN misplaces the f levels of uranium, so the transitions from or to them are unreliable.", "The remaining notes are on the crystal's structure and ground state.", "The magnetic order is undecided, since the runs disagree on how the lowest states rank.", "The magnetic order is in doubt, since the runs that ranked the orders may have filled the orbitals differently."], "on_the_method": {"known_error": "Our tests don't cover a spectrum that fails its checks."}}, "run_times": {"this_property": ["HSE06 single point with band energies, 3 runs (12 atoms, 3×3×3 k-mesh, spin-polarised): from 7.2 min to 13 min (both of those: bands at 7 k-points) on 16 vCPUs, summing to 31 min.", "PBEsol+U single point, with its SCF unconverged (12 atoms, 12 k-points, spin-polarised): 30 s on 4 vCPUs (AMD EPYC).", "PBEsol+U single point, 2 runs (12 atoms, 12 k-points, spin-polarised): 52 to 92 s each on 4 vCPUs (AMD EPYC).", "PBEsol+U search for the lowest filling of the orbitals (12 atoms, 12 k-points, spin-polarised, light settings): 3.4 min on 4 vCPUs (AMD EPYC).", "r²SCAN single point with independent-particle optics, with its SCF unconverged, 2 runs (12 atoms, 360 k-points, 85 empty bands, spin-polarised): 7.1 to 8.7 min each on 16 vCPUs (Intel Xeon).", "r²SCAN single point with independent-particle optics (12 atoms, 360 k-points, 85 empty bands, k·p interpolation between the k-points, spin-polarised): 18 min on 32 vCPUs (AMD EPYC).", "r²SCAN single point with independent-particle optics (12 atoms, 360 k-points, 1 k-point for the optics, 45 empty bands, spin-polarised): 27 min on 16 vCPUs (Intel Xeon).", "Together these used 29 vCPU-hours."]}}